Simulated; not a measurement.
{"formula": "LiNdP4O12", "space_group": "C2/c", "property": "relaxed structure and formation energy", "method": {"name": "r²SCAN", "program": "our DFT code", "known_error": "On compounds of trivalent lanthanides with 4f in the core in our tests, it missed measured volumes by 1.5% and five formation enthalpies by 0.1 eV per atom on average. Its competing phases and elements may have used any of our builds. Put on one zero, their energies agreed within 0.13 meV per atom in nine of ten, but about one magnetic run in fifty ended in another state."}, "notes": ["A learned potential took the relaxation's first steps, and DFT finished it. No distortion of lower symmetry was looked for, except any that an order of spins or orbitals brings, so the crystal may be unstable against one.", "The hull is built from a list of measured and predicted phases of these elements, in the same method. Most of those were relaxed by a learned potential and then loosely by DFT, which in a few left the potential's cell as it was.", "A label such as P1 counts that element's sites, in the structure's order.", "The formation energy is relative to bcc Li, double hcp Nd, black P (measured enthalpies usually start from red P or else from white P, which lies higher) and O₂ molecules.", "Nd is calculated as trivalent, with its 4f electrons held in the core, so their moment and levels are left out. Its PAW file is pslibrary's, regenerated with an added f projector that was set by agreement with VASP.", "Holding 4f in the core leaves false steps in formation energy from one lanthanide to the next. In our tests against measurement, and relative to La₂O₃, the sesquioxides in plain r²SCAN are bound too weakly by 0.4 eV for each Pr, 0.25 for Nd and 0.1 for Sm, and too strongly by up to 0.1 for Tb to Er and 0.2 for Tm. Gd's and Lu's, with 4f in the valence, are 0.15 and 0.2 too weak on that scale. The steps are smaller in alloys. The energy above the hull mostly cancels these steps. A frozen 4f shell overstates the lanthanides' contraction. In our r²SCAN tests against measured cells, insulators' volumes were typically 2% too large with Pr or Nd and 1 to 2% too small with Dy to Tm, against 0.5% too large with Y, La or Lu.", "The gap in r²SCAN is usually too narrow, but the 4f levels that are left out, above all Pr's and Tb's, can really lie inside a wide gap, and make the real one narrower still."], "caution": "Some of these results are doubtful; see the notes after them.", "structure": {"cell": {"a": 16.485, "b": 7.066, "c": 9.796, "beta": 126.36}, "sites": [["Li", "4e", 0, 0.2023, 0.25], ["Nd", "4e", 0, 0.7003, 0.25], ["P", "8f", 0.1384, 0.0574, 0.1643], ["P", "8f", 0.1486, 0.3423, 0.5966], ["O", "8f", 0.0655, 0.006, 0.2024], ["O", "8f", 0.0738, 0.4024, 0.4168], ["O", "8f", 0.1144, 0.2207, 0.0502], ["O", "8f", 0.1305, 0.3861, 0.7248], ["O", "8f", 0.1599, 0.1179, 0.5879], ["O", "8f", 0.2438, 0.0864, 0.3454]], "relaxed_in": "r²SCAN", "before_relaxation": {"source": "a measured one from the Crystallography Open Database", "space_group": "C2/c", "cell": {"a": 16.493, "b": 7.008, "c": 9.844, "beta": 126.55}, "sites": [["Li", "4e", 0, 0.1964, 0.25], ["Nd", "4e", 0, 0.6999, 0.25], ["P", "8f", 0.1389, 0.057, 0.1642], ["P", "8f", 0.149, 0.3419, 0.5969], ["O", "8f", 0.0653, 0.0051, 0.196], ["O", "8f", 0.0738, 0.401, 0.4166], ["O", "8f", 0.1151, 0.2189, 0.0496], ["O", "8f", 0.1306, 0.3858, 0.7252], ["O", "8f", 0.1595, 0.1179, 0.5864], ["O", "8f", 0.2437, 0.0864, 0.3449]]}}, "values": {"formation_energy_eV_per_atom": -2.664, "energy_above_hull_meV_per_atom": 0, "band_gap_eV": 6.94, "gap_is_direct": true, "least_direct_gap_eV": 6.94, "density_g_per_cm3": 3.38, "volume_Å3_per_atom": 12.76, "magnetic_order_without_4f_moments": "none", "dimensions_of_bonding": 3, "is_polar": false, "nearest_neighbours_Å": {"P–O": 1.48, "Li–O": 1.95, "Nd–O": 2.39}, "neighbours": {"Li": "4 O (2 at 1.95 and 2 at 1.98 Å) [LiO₄, with angles of 87, 91, 118 and 123°]", "Nd": "8 O at 2.39 to 2.58 Å [distorted NdO₈ triangular dodecahedron]", "P1 and P2": "4 O at 1.48 to 1.60 Å", "O1 and O2": "1 P at 1.49 to 1.50 Å, 1 Li at 1.95 to 1.98 Å and 1 Nd at 2.49 to 2.58 Å", "O3 and O4": "1 P at 1.48 to 1.49 Å and 1 Nd at 2.39 to 2.44 Å", "O5 and O6": "2 P at 1.59 to 1.60 Å (133° apart)"}, "shortest_distances_of_other_pairs_Å": {"Li–Nd": 3.52}, "lowest_mixture_of_other_formulas": [{"formula": "NdP3O9", "space_group": "C222_1", "share_of_atoms": 0.722, "formation_energy_eV_per_atom": -2.713, "structure_is_from": "the Materials Project"}, {"formula": "LiPO3", "space_group": "P2/c", "share_of_atoms": 0.278, "formation_energy_eV_per_atom": -2.458}], "energy_above_that_mixture_meV_per_atom": -22}, "measured": ["Measured at an unlisted temperature: a = 16.493 Å, b = 7.008 Å, c = 9.844 Å and β = 126.55° (Koizumi, Acta Crystallographica B 32, 266, 1976; COD 2106363). The relaxed volume is 0.5% larger. In the measured cell, the relaxed fractional coordinates put every atom within 0.07 Å of its measured place.", "Measured: density 3.43 g/cm³ (monoclinic, from lattice constants).", "Measured: density 3.4 g/cm³ (monoclinic).", "Measured: volume 12.70 Å³/atom (diffraction)."], "notes_on_the_results": {"notes": ["Through its 4 O, Li shares edges with 2 Nd, and corners with 4 P. Through its 8 O, Nd shares edges with 2 Li, and corners with 8 P. Through its 4 O, each P shares corners with 1 Li, 2 Nd and 2 P (P–O–P 133°).", "Learned potentials relaxed some other structures of this formula and put them higher, and DFT didn't calculate them, so one may still be lower.", "The relaxed crystal is itself among the listed phases, one from the Materials Project, and the Materials Project or the COD lists a sample in its space group.", "No moments survive from a start with parallel spins.", "The band gap is direct, at Γ. The valence bands are as high at a point near k = (0, 0.22, 0), to within 0.01 eV. Here k is in the reciprocal axes of the conventional cell."]}, "run_times": {"relaxation_and_ground_state": ["The learned potential PET-OMat, first guess at the structure, which DFT may not use (36 atoms): 15 s on 4 vCPUs (Intel Xeon).", "Our DFT code, r²SCAN single point, 2 runs (36 atoms): 13 s (24 k-points, spin-polarised) and 17 s (96 k-points) on 16 vCPUs (AMD EPYC).", "Our DFT code, r²SCAN relaxation (36 atoms, 24 k-points, 8 steps): 11 s on 16 vCPUs (AMD EPYC).", "Our DFT code, r²SCAN single point with band energies, 2 runs (36 atoms, 24 k-points): 12 s (bands at 32 k-points) and 19 s (bands at 77 k-points) on 16 vCPUs (AMD EPYC).", "Together these used 20 vCPU-minutes."]}}